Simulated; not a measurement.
{"formula": "Zn4Se3S", "space_group": "R3m", "property": "point defect", "of": {"defect": "interstitial H"}, "method": {"name": "r²SCAN supercell at one k-point, searched from several starting structures in PBEsol, corrected for its size, and set against HSE06's band edges", "program": "VASP 6.6.1, with our DFT code for the band edges and the permittivity, and pydefect 0.10.1 for the correction", "known_error": "Hydrogen's levels were 0.07 eV from measured ones on average in eight semiconductors; formation energies were 0.5 eV off for Schottky and Frenkel pairs, nearly all in halides, and a like calculation of neutral oxygen vacancies was 0.8 eV off."}, "notes": ["Charges from +1 to −1 were calculated, in a supercell of 56 atoms whose images lie 10.5 Å apart. There, at one mean-value k-point, away from Γ, VASP relaxed eleven defect structures with PBEsol, and then, with r²SCAN, the best at each charge that the defect held. A relaxation stops, often at its first step in the second functional, once it is predicted to gain under 4 meV more in the first or 8 meV in the second, and that gain is counted. One that runs out of steps may have up to 50 meV left. The size correction (after Kumagai and Oba) uses a static permittivity of 9.2 to 9.3 by axis.", "H₂ is taken as no richer than at 1000 K and 1 bar, and all else is at 0 K. Steam and hydrogen's other gaseous compounds are counted only as solids at 0 K, so in a crystal that hydrogen reduces easily the true formation energy is higher.", "Only its likeliest places were calculated, so a lower one may have been missed. Only the nearest neighbours are listed, so longer bonds may be left out. HSE06 often makes so wide a gap too narrow, by a few tenths of an eV or, in the widest, by over 2 eV, so levels may lie further from one edge or both than is given, and one just inside the true gap may be missed. The edges' error also passes into the formation energies of charged states, and of those with a shallow or localised carrier.", "The remaining notes are on the crystal's structure and ground state.", "The gap in r²SCAN is typically 20 to 30% too narrow, by our tests."], "structure": {"cell": {"a": 3.957, "c": 38.791}, "sites": [["Zn", "3a", 0, 0, 0], ["Zn", "3a", 0, 0, 0.2482], ["Zn", "3a", 0, 0, 0.4966], ["Zn", "3a", 0, 0, 0.7448], ["Se", "3a", 0, 0, 0.3114], ["Se", "3a", 0, 0, 0.5598], ["Se", "3a", 0, 0, 0.8081], ["S", "3a", 0, 0, 0.0602]], "relaxed_in": "r²SCAN", "starting_structure": "a calculated one from the Alexandria database"}, "values": {"host_band_gap_eV": 2.47, "stable_charges": [1, -1], "transition_levels": [{"charges": "+1/-1", "above_valence_band_eV": 1.56, "below_conduction_band_eV": 0.91}], "formation_energy_with_fermi_level_at_valence_band_top_eV": {"+1": 0.76, "0": 2.91, "-1": 3.89}, "formation_energy_with_fermi_level_in_mid_gap_eV": 2.0, "growth_for_these_energies": {"favours_the_defect": "most", "chemical_potentials_from_elements_at_0_K_eV": {"H": -0.71}, "in_equilibrium_with": ["H₂ gas at 1000 K and 1 bar"]}}, "ground_state": {"method": "r²SCAN", "program": "our DFT code", "energy_above_hull_meV_per_atom": 9, "magnetic_order": "none"}, "notes_on_the_results": {"notes": ["Aligned by the mean electrostatic potential, HSE06's valence-band top lies 0.35 eV below r²SCAN's, and its conduction-band bottom 0.22 eV above r²SCAN's, whose gap is 1.91 eV with the supercell's settings. Unless it is said below, a deep level stays put while those edges move, so its depth changes by that edge's shift.", "The level (+1/−1) takes more than one electron at once (negative U), and there the charge 0 lies 0.58 eV higher.", "At a charge of +1, it has 1 S at 1.35 Å, and one Zn atom has moved 0.8 Å away from it. At a charge of −1, it has 2 Zn at 1.68 to 1.81 Å."]}, "run_times": {"this_property": ["Our DFT code, r²SCAN single point (8 atoms, 64 k-points): 6 s on 4 vCPUs (Intel Xeon Platinum 8488C).", "Our DFT code, HSE06 single point (8 atoms, 64 k-points): 29 s on 16 vCPUs (AMD EPYC).", "Our DFT code, r²SCAN single point with band energies (8 atoms, 121 k-points, bands at 4 k-points): 11 s on 4 vCPUs (Intel Xeon Platinum 8488C).", "Our DFT code, r²SCAN DFPT Γ-point phonons, permittivity and Born charges with their ground state (8 atoms, 100 k-points, further k-points of its own for the field's response): 3.2 min on 4 vCPUs (AMD EPYC 7R32).", "pydefect, finite-size charge corrections, 15 runs: 3 s each on 4 vCPUs (AMD EPYC), summing to 45 s.", "Its runs, timed or not, include those on the perfect crystal, and any on an element, but not those behind its hull of competing phases."]}}